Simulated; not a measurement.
{"formula": "CoBr2", "space_group": "P-3m1", "property": "the elastic constants, and the bulk, shear and Young's moduli", "method": {"name": "small strains, starting from the crystal as relaxed in revTPSS", "program": "VASP 6.6.1", "run_in": "revTPSS", "as_run": ["VASP strained the relaxed crystal, in revTPSS."], "in_general": "The cell is strained slightly along each independent direction, its atoms are relaxed, and the elastic constants are read from the stresses, in the ground state's own method and magnetic order. The moduli are Hill's means for a dense polycrystal at 0 K. They say how a perfect crystal gives at first, and nothing of when it yields or breaks. Our DFT code, VASP or ABINIT gives the forces and stresses, and our own scripts fit the constants to them. Outside our DFT code they also relax the atoms, and they correct VASP's stress for its cutoff."}, "notes": ["VASP strained the relaxed crystal, in revTPSS."], "caution": "Some of these results are doubtful; see the notes after them.", "values": {"bulk_modulus_in_GPa": null, "shear_modulus_in_GPa": null, "Young's_modulus_in_GPa": null}, "structure": {"cell": {"a": 3.732, "c": 7.765}, "sites": [["Co", "1a", 0, 0, 0], ["Br", "2d", "1/3", "2/3", 0.1825]], "relaxed_in": "revTPSS", "starting_structure": "a calculated one from the Materials Project"}, "notes_on_the_results": {"notes": ["Stiffness: no reliable result. A strained cell lies 0.8 meV per atom higher than it would if its stress were linear in the strain, so the stresses give no reliable elastic constants. That can happen where a strain lets an open shell's orbitals or spins settle into another state, or where the crystal is near an instability.", "A linear fit to the stresses all the same gives, in GPa, C₁₁ = 49.8, C₁₂ = 16.2, C₁₃ = 0.2, C₃₃ = 0.5, C₄₄ = 0.0, C₁₄ = 0.0 (atoms relaxed under strains of about 1%, x along a and y in the plane of a and b, averaged over magnetic domains). By those the crystal would be mechanically unstable. These numbers may be far off, and don't count as results."], "on_the_method": {"caveats": ["Its layers, chains or molecules are all but unbound in this functional, so its volume probably depends on where the relaxation stopped."]}}, "run_times": {"this_calculation": ["The learned potential PET-OMat, finite-difference Hessian to precondition DFT's relaxation, 9 runs (12 atoms): 12 to 15 s each on 4 vCPUs (AMD EPYC), summing to 2.1 min.", "VASP, revTPSS relaxation in a fixed cell for the elastic constants, 5 runs (12 atoms, 60 k-points, spin-polarised): from 14 min (4 steps) to 2.7 h (5 steps) on 16 vCPUs, summing to 3.9 h.", "VASP, revTPSS relaxation in a fixed cell for the elastic constants, 5 runs (12 atoms, 60 k-points, spin-polarised): from 14 min to 95 min (both of those: 3 steps) on 32 vCPUs, summing to 3.4 h.", "Together these used 172 vCPU-hours."]}}